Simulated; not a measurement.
{"material": "amorphous Ni₅₀Pd₅₀", "nominal_atomic_percent": {"Ni": 50.0, "Pd": 50.0}, "how_its_cells_were_made": "The learned potential PET-MAD-S 1.6 cooled 6 melts of about 100 atoms (starting temperature 1500 to 1700 K) at 11 to 39 K/ps, with its pressure corrected to DFT's, to 45% of their starting temperature, and then to 300 K in a few ps. VASP, in r²SCAN at one k-point, without spin, then relaxed each glass's atoms and volume at 0 K. So fast a quench leaves more disorder than a real glass has, and the composition may really crystallise or unmix.", "cell": "Number 4 of 6. One cell's values scatter about the glass's.", "atoms_in_the_cell": {"Ni": 50, "Pd": 50}, "structure": {"method": "A learned potential's quench, relaxed in r²SCAN by VASP.", "cubic_cell_side_angstrom": 10.919, "positions_angstrom": {"Ni": [[8.38, 6.81, 7.89], [4.79, 6.31, 9.04], [1.68, 7.63, 6.29], [3.51, 7.45, 10.55], [10.45, 6.62, 5.68], [1.85, 2.56, 7.24], [7.51, 7.5, 1.21], [6.5, 1.56, 5.65], [9.9, 7.58, 0.96], [9.93, 5.03, 7.35], [7.87, 4.46, 8.36], [6.1, 3.36, 7.36], [2.13, 9.37, 10.07], [4.7, 0.79, 2.17], [8.89, 5.45, 1.39], [1.57, 2.56, 0.3], [7.7, 1.11, 0.67], [9.16, 10.34, 4.54], [5.29, 7.64, 2.25], [0.29, 6.02, 2.15], [10.6, 9.09, 5.95], [1.35, 5.15, 6.75], [1.3, 8.78, 1.36], [9.25, 9.12, 7.96], [10.88, 3.3, 6.2], [8.65, 9.76, 0.8], [8.52, 8.0, 9.96], [0.91, 9.54, 7.94], [2.32, 1.2, 5.17], [6.65, 10.07, 5.29], [5.82, 8.03, 10.43], [0.24, 2.28, 2.34], [5.42, 4.51, 5.5], [0.47, 0.16, 3.92], [0.69, 0.09, 1.48], [1.19, 3.0, 4.34], [6.2, 5.81, 7.32], [9.53, 0.29, 8.98], [9.37, 0.54, 2.35], [10.13, 9.31, 2.54], [2.99, 3.98, 5.39], [3.88, 2.85, 1.04], [4.56, 0.54, 4.61], [10.8, 4.14, 0.73], [1.89, 9.85, 5.61], [2.44, 1.67, 2.73], [2.34, 6.3, 8.58], [3.77, 9.13, 1.21], [5.15, 9.58, 3.43], [3.42, 7.88, 4.09]], "Pd": [[10.63, 9.42, 10.28], [3.38, 8.37, 8.09], [6.96, 5.69, 2.95], [2.93, 0.11, 7.6], [9.97, 2.69, 8.56], [6.99, 0.82, 3.21], [6.17, 9.92, 1.1], [8.21, 3.53, 10.66], [0.13, 0.7, 6.58], [3.35, 2.22, 9.35], [9.73, 5.61, 9.88], [7.58, 9.01, 3.17], [9.28, 7.03, 3.46], [4.32, 5.49, 3.55], [5.96, 7.37, 4.86], [8.01, 5.55, 5.6], [7.18, 3.38, 4.18], [6.24, 3.22, 1.63], [7.33, 10.15, 9.56], [8.4, 3.0, 6.47], [0.02, 7.24, 8.17], [7.11, 5.98, 10.13], [6.25, 8.31, 7.74], [8.31, 8.24, 5.79], [2.89, 0.44, 0.48], [8.37, 0.2, 6.77], [1.04, 4.18, 9.09], [1.05, 6.82, 10.67], [2.71, 10.18, 3.2], [2.99, 4.83, 10.65], [4.23, 2.13, 6.48], [7.37, 1.81, 8.82], [10.11, 4.55, 4.05], [2.71, 6.82, 1.93], [5.48, 1.32, 10.68], [5.69, 0.12, 7.52], [9.62, 1.87, 4.49], [4.48, 2.84, 3.7], [1.67, 5.79, 4.38], [3.86, 6.44, 6.24], [10.08, 1.58, 0.13], [1.04, 0.84, 9.31], [4.55, 10.01, 9.72], [5.54, 3.84, 9.81], [5.13, 5.64, 0.91], [2.11, 4.16, 2.26], [4.32, 9.34, 5.88], [0.88, 8.23, 3.87], [3.73, 4.35, 7.84], [8.84, 3.04, 2.19]]}}, "density": {"method": "The volume that VASP's r²SCAN gave after the learned potential's quench.", "known_error": "Against 31 measured amorphous metals it was 3% high on average, and its root-mean-square error in a change was 9%.", "g_per_cm3": 10.5}, "resistivity": {"method": "Calculated by the Kubo–Greenwood formula, in r²SCAN without spin, by our plane-wave PAW DFT code, at 500 eV on a shifted 3×3×3 mesh. The formula's delta function is broadened to a half-width of 0.1 eV at 1/e of its height. The conductivity is averaged over the axes. The structure is VASP's relaxed one, with no thermal motion, so the temperature enters only by the Fermi function. Spin–orbit coupling, localisation beyond the cell, and a real sample's impurities, voids and surfaces are left out.", "known_error": "It narrowly missed our bar on 93 measured amorphous metals with under 40% of Mn, Fe and Co. It was about 10% low on average, and the root-mean-square error of the logarithm was 26% (32% among films), against 53% for one constant. By a split made afterwards, the 71 that are based on transition metals give 21% against 28%, with 83% of clearly different pairs in the right order, where our bar is 85%. All ten that measure over 300 µΩ cm came out at 0.4 to 0.7 of that. Only one of the 93 held nitrogen, and none was a boride or phosphide of an early transition metal.", "cautions": ["Some of these results are doubtful; see the notes after them."], "at_300_k_microohm_cm": 64.5, "at_other_broadenings_microohm_cm": {"0.05 eV": 63.2, "0.2 eV": 71.5, "0.4 eV": 93.0}, "notes_on_the_results": {"cautions": ["Among the 16 checked alloys that were calculated at under 100 µΩ cm, one constant did nearly as well as this method (27% against 24%), and so good a conductor can need a larger cell."]}}, "density_of_states": {"method": "Our sums over the same levels, in r²SCAN without spin, by our plane-wave PAW DFT code, each broadened by exp(−x²/s²) with s = 0.15 eV, and counting both spins.", "known_error": "It wasn't checked against measurements. A measured Sommerfeld coefficient is larger than the bare one, by the electrons' coupling to vibrations and spins.", "at_the_fermi_level_per_ev_and_atom": 2.4}, "run_times": ["r²SCAN ground state and Kubo–Greenwood sums in our DFT code (100 atoms): 298 s on 16 vCPUs (AMD EPYC)."]}